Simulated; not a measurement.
{"property": "capture of carriers at a defect's level", "host": "β-Si₃N₄", "formula": "Si3N4", "space_group": "P6_3/m", "defect": "Re on a site of Si", "symbol": "Re_Si", "level": "(-4/-5)", "method": "Every value is calculated by DFT, and not measured, in our plane-wave PAW DFT code. Each is under its method's name: the screened hybrid HSE06; DD-r²SCAN, which is r²SCAN with a share of 1/ε∞ = 0.248 of unscreened exact exchange; the middle-range hybrid HISS; or plain r²SCAN, whose gap is too narrow. The cell has 168 sites, on r²SCAN's lattice, with one mean-value k-point and smooth cutoffs centred on 480 eV (HSE06 and HISS) and 510 eV (DD-r²SCAN and r²SCAN). Each charge's start came from a search of many sites, shapes and spins in r²SCAN and HSE06. HSE06 relaxed those starts. To find two states that a downhill path joins, one charge's structure is then given the other charge and relaxed. Each method relaxed both states at those spins, and followed each along the line through the minima, with closed shells kept unpolarised. Lower electronic states were searched for at both minima's structures, and not at the other points. The points take a looser SCF tolerance than the default, which moved a test's energy by under 0.2 meV. Where the carrier leaves its orbital on the defect, the difference of the two curves is extended as a straight line. Levels have Kumagai and Oba's correction (Phys. Rev. B 89, 195205), and count from that method's own band edges. The ions beyond the cell are added, as a second vibration that a point charge displaces, to the relaxation energies, Huang–Rhys factors, light, barriers and cross-sections. Cross-sections follow Alkauskas, Yan and Van de Walle (Phys. Rev. B 90, 075202), on each method's anharmonic curves. All take HSE06's electron–phonon coupling with the bands within 26 meV of the edge, uncorrected for the cell's charge, and a point charge's Sommerfeld factor at HSE06's harmonic mean mass. That analysis is by our own code. There is no spin–orbit coupling, dispersion term, vibrational entropy or narrowing of the gap by vibrations.", "lab_check": {"result": "This kind missed most of the marks that were set before it was compared with measurements. Only its levels passed. The figures are HSE06's, mostly for Si, Ge and GaN, and no gate oxide or silicon nitride was checked.", "levels": "Passed in HSE06 and DD-r²SCAN, and missed in the other two. 55 of 57 were found, and missed by 0.13 eV on average (10% of the gap), and by up to 0.67. DD-r²SCAN's missed by 0.13, HISS's by 0.18 and r²SCAN's by 0.28. Differences within a host missed by 0.14 eV, which is 90% of their mean size, though those over 0.2 eV had the right sign in 93% of pairs. The only three in oxides (Ga₂O₃ and ZnO) were all about 0.4 eV too shallow (34 to 71% of their depth). HSE06's gaps of GaN and AlN are 8% too narrow, and the other hybrids' 5 to 16% too wide. Oxides' gaps may be further off.", "relaxation_energies": "Missed. 20 were too large by 0.17 eV on average (53% of the measured mean), as an offset and not a factor, and the other hybrids' were larger still. In GaN about 0.07 eV of that comes from how the measured ones are defined. Changes within a host were good to 28%, and those over 0.1 eV had the right sign in 96% of pairs. Ten phonon energies were 37% too low, largely as they leave out the ions beyond the cell.", "light": "Missed. All 16 energies were too low, by 0.45 eV on average (17%; DD-r²SCAN's missed by 12% and HISS's by 11%) and by up to 1.3 in ZnO, though changes over 0.2 eV within a host all had the right sign. Ten widths in GaN were within 11% on average, but their order was unreliable.", "cross_sections": "Missed badly. 30 of 44 got a value. The 16 that release under three times their relaxation energy were off by a median factor of 10, and by up to 10⁵. The other 14 were off by a median factor of about 6,000, and by up to 10¹⁰ or more, nearly all too low, as were all 7 at attractive centres.", "barriers": "Missed. The cross-sections' own had a value for only 11, which missed by 0.02 eV on average, or as much as their size. Of the 16 classical barriers on the curves, 8 were under 0.1 eV, and the rest were 0.12 to 2.3 eV. So a high barrier or a small cross-section here doesn't show that the real capture is slow."}, "known_error": "A random sample, of 69 levels of 25 defects, was repeated in HSE06 in a cell about twice as large, at one k-point. In gaps over 2 eV the levels moved by 0.3% of the gap on average, the relaxation energies by 1.5% of their mean and the barriers by 5% of theirs. In narrower gaps those were 1.3%, 7% and 27%, the last mostly in a few cases. Cross-sections typically moved under twofold, but at worst by over 10⁵ (in Ge). By the later, fuller set of those repeats, about one in nine distances between the minima, and one in seven Huang–Rhys factors, moved by 10% or more. Searching 26 crossings in all coordinates changed their barriers by about 20% of their mean, and lowered 5 by over 0.1 eV. In a small cell, VASP's HSE06 repeated 172 sums of the two relaxation energies to 0.3% of their mean in the wider gaps, and to 0.5% in the narrower. In one more it ended in another electronic state, and was 55% higher. A barrier that rests on an extended curve is rough. Searching 47 defects again, with three times the random moves, found a state that was over 0.1 eV lower at 5 of their 154 stable charges (3%), all in oxides.", "definitions": "Q is the mass-weighted distance along the straight line from the higher charge's minimum (x = 0) to the lower's (x = 1). A charge's relaxation energy is its energy at the other's structure above its own minimum. Its phonon energy is from the cell's curvature along Q about that minimum, and its Huang–Rhys factor counts the phonons in its relaxation. A barrier on the curves is the least classical energy at which the two states meet, with the carrier at its band's edge. Tunnelling or a crossing off the line can make a real activation energy far lower, and a repulsive centre's field adds to it. Marcus's is (released − λ)²/4λ, for the mean relaxation energy λ, where the two are within twofold. A capture is inverted if it releases more than the final charge's relaxation energy. Light's energies are vertical ones, between the level and that band's edge. They're given where they lie in the gap and both charges keep the carrier on the defect, and don't show that it glows. A width is at half height, for a Gaussian. It takes one vibration along the line for all those in the cell, and so is narrower than they would give wherever soft and stiff ones both take part. A cross-section is for direct capture by many phonons alone, into one final structure, and is the coefficient over √(3kT/m), with the density-of-states mass. It leaves out capture through excited or hydrogen-like states, other vibrations, Auger capture and light, so a real one can be far larger. The carrier is taken to be in its band, though many oxides trap holes by themselves. A host's atom between the sites, with an empty site beside it, has sometimes just swung aside by about 1 Å, with its bonds whole. A small v is a vacancy.", "notes_with_values_in_HSE06_unless_they_name_another_method": ["Some of these results are doubtful; see the notes after them."], "band_gap_eV": {"HSE06": 5.77, "DD-r²SCAN": 6.95, "HISS": 6.62, "r²SCAN": 4.99}, "level_above_valence_band_eV": {"HSE06": 5.85, "DD-r²SCAN": 6.32, "HISS": 6.34, "r²SCAN": 5.16}, "distance_between_the_minima_u½Å": {"HSE06": 4.14, "DD-r²SCAN": 4.04, "HISS": 2.32, "r²SCAN": 4.09}, "longest_move_of_an_atom_Å": {"HSE06": 0.53, "DD-r²SCAN": 0.51, "HISS": 0.29, "r²SCAN": 0.53}, "part_of_each_relaxation_energy_from_ions_beyond_the_cell_eV": 0.21, "states": [{"charge": -4, "net_spin_μB": 1, "structure_in_HSE06": "One N lies between the sites, with 1 Re at 1.78 Å and 1 Si at 1.87 Å. One Re lies about midway between a 4-fold site of Si and a 3-fold site of N, both empty, with 4 N at 1.78 to 2.33 Å and 2 Si at 2.31 to 2.33 Å. Those two atoms are 1.78 Å apart.", "relaxation_energy_eV": {"HSE06": 0.93, "DD-r²SCAN": 0.91, "HISS": 0.9, "r²SCAN": 0.88}, "phonon_energy_meV": {"HSE06": 25, "DD-r²SCAN": 22, "HISS": 31, "r²SCAN": 24}, "Huang_Rhys_factor": {"HSE06": 31.0, "DD-r²SCAN": 33.0, "HISS": 24.0, "r²SCAN": 29.0}}, {"charge": -5, "net_spin_μB": 2, "structure_in_HSE06": "One Si lies between the sites, with 4 N at 1.66 to 1.77 Å. One N lies between the sites, with 1 Si at 1.66 Å and 1 Re at 1.91 Å. One Re lies about midway between a 4-fold site of Si and a 3-fold site of N, both empty, with 4 N at 1.91 to 2.27 Å and 2 Si at 2.32 Å. A 4-fold site of Si is empty, 1.03 Å from the Si, 2.69 Å from the N and 3.92 Å from the Re.", "relaxation_energy_eV": {"HSE06": 1.18, "DD-r²SCAN": 1.29, "HISS": 1.01, "r²SCAN": 1.13}, "phonon_energy_meV": {"HSE06": 29, "DD-r²SCAN": 30, "HISS": 37, "r²SCAN": 29}, "Huang_Rhys_factor": {"HSE06": 36.0, "DD-r²SCAN": 38.0, "HISS": 23.0, "r²SCAN": 34.0}}], "electron_capture": {"reaction": "Re_Si(-4) + e⁻ → Re_Si(-5)", "centre": "repulsive", "energy_released_eV": {"HSE06": -0.09, "DD-r²SCAN": 0.63, "HISS": 0.29, "r²SCAN": -0.18}, "barrier_on_the_curves_eV": {"DD-r²SCAN": 0.08}, "Marcus's_barrier_eV": {"HSE06": 0.31, "DD-r²SCAN": 0.05, "HISS": 0.12, "r²SCAN": 0.35}, "absorbed_light_that_frees_the_carrier_eV": {"HSE06": 0.84, "DD-r²SCAN": 1.54, "HISS": 1.18, "r²SCAN": 0.71}, "doubts_on_the_cross_section": "The coupling along the line is very weak, as it is where symmetry forbids it, so other vibrations, or a band just past the edge, may carry the capture. A point charge overstates the repulsion of so heavy or weakly screened a carrier.", "direct_multiphonon_cross_section_at_300_K_cm²": {"HSE06": "under 1e-24", "DD-r²SCAN": "under 1e-24", "r²SCAN": "under 1e-24"}, "in_HSE06": {"coupling_eV_per_u½Å": 0.0028, "coupling_taken_at": "Re_Si(-5)", "Sommerfeld_factor_at_300_K": 1.8e-09}}, "hole_capture": {"reaction": "Re_Si(-5) + h⁺ → Re_Si(-4)", "centre": "attractive", "energy_released_eV": {"HSE06": 5.85, "DD-r²SCAN": 6.32, "HISS": 6.34, "r²SCAN": 5.16}, "barrier_rests_on_an_extended_curve_in": "HSE06, DD-r²SCAN, HISS and r²SCAN", "barrier_on_the_curves_eV": {"HSE06": "over 2.5", "DD-r²SCAN": "over 2.5", "HISS": "over 2.5", "r²SCAN": "over 2.5"}, "Marcus's_barrier_eV": {"HSE06": "over 2.5", "DD-r²SCAN": "over 2.5", "HISS": "over 2.5", "r²SCAN": "over 2.5"}, "emitted_light_eV": {"HSE06": 4.92, "DD-r²SCAN": 5.41, "HISS": 5.44, "r²SCAN": 4.28}, "its_width_at_0_K_eV": {"HSE06": 0.46, "DD-r²SCAN": 0.47, "HISS": 0.52, "r²SCAN": 0.46}, "doubts_on_the_cross_section": "In HSE06 the capture releases over three times its relaxation energy, where one vibration gives far too little, and other routes usually take over. An attractive centre often captures much faster through its hydrogen-like states.", "direct_multiphonon_cross_section_at_300_K_cm²": {"HSE06": "under 1e-24", "DD-r²SCAN": "under 1e-24", "r²SCAN": "under 1e-24"}, "in_HSE06": {"coupling_eV_per_u½Å": 0.014, "coupling_taken_at": "Re_Si(-4)", "Sommerfeld_factor_at_300_K": 100.0}}, "agreement_between_methods": {"the_level_lies": {"outside the gap": "HSE06 and r²SCAN", "in the gap's upper half": "DD-r²SCAN and HISS"}, "the_lower_barrier_on_the_curves_is": {"the electron's": "HSE06, DD-r²SCAN, HISS and r²SCAN"}, "the_electron's_capture_is": {"not inverted": "HSE06, DD-r²SCAN, HISS and r²SCAN"}, "the_hole's_capture_is": {"inverted": "HSE06, DD-r²SCAN, HISS and r²SCAN"}, "range_of_λ_among_the_hybrids_as_percent_of_its_mean": 14}, "atoms_in_HSE06": {"orbital_that_takes_the_carrier": "By Löwdin's projections at x = 0.4 and one k-point, which can make like atoms differ, it has 50% on Re1 (mostly d) and 32% on N1 (mostly p), and 1% on the half of the atoms that is furthest from the defect.", "bonds_and_near_distances_that_change_most_Å_from_-4_to_-5": ["Si1–N4 2.084 → 2.832", "Si1–N1 1.866 → 1.658", "N1–Re1 1.777 → 1.907", "N3–Re1 2.326 → 2.221", "Si2–N4 1.697 → 1.626", "Si3–N4 1.699 → 1.632"], "columns": "atom | place at x = 0, in Å from the defect's middle | move to x = 1, in Å | moments at x = 0 and 1, in μB | Bader charges likewise", "nearest_atoms": ["Re1 | 0.80 -0.38 0.04 | 0.12 -0.07 -0.01 | 0.57 1.17 | 0.77 0.63", "N1 | -0.80 0.38 -0.04 | 0.20 0.32 0.07 | 0.21 0.38 | -1.37 -1.74", "Si1 | -2.51 -0.35 0.02 | 0.45 0.28 0.01 | 0.03 0.06 | 3.15 3.15", "N2 | 1.71 0.90 1.63 | 0.06 0.03 0.00 | 0.00 0.01 | -2.26 -2.27", "N3 | 2.97 -1.22 0.02 | 0.03 -0.03 0.01 | 0.02 0.04 | -2.27 -2.27", "N4 | -4.44 -1.15 0.04 | -0.21 -0.08 0.00 | 0.00 0.00 | -2.33 -2.31", "Si2 | -5.81 -0.15 0.04 | -0.08 -0.03 0.00 | 0.00 0.00 | 3.17 3.17", "Si3 | -4.72 -2.83 0.03 | -0.06 -0.03 0.00 | 0.00 0.00 | 3.17 3.17"]}, "curves_in_HSE06": {"columns": "x | Q in u½Å | the cell's energy in eV above its own minimum, of Re_Si(-4) | of Re_Si(-5). Brackets mark a point that the curve leaves out, as one charge's electrons are changing their state there or before it, and a dash one that wasn't obtained.", "points": ["-0.80 | -3.30 | 2.700 | –", "-0.66 | -2.75 | 1.478 | (3.249)", "-0.50 | -2.06 | 0.628 | 2.328", "-0.41 | -1.69 | 0.362 | 1.947", "0.00 | 0.00 | 0.000 | 0.974", "0.20 | 0.83 | 0.038 | 0.682", "0.40 | 1.66 | 0.126 | 0.430", "0.60 | 2.49 | 0.256 | 0.216", "0.80 | 3.32 | 0.445 | 0.061", "1.00 | 4.14 | 0.723 | 0.000", "1.31 | 5.44 | 1.424 | 0.188", "1.55 | 6.41 | 2.227 | 0.626", "1.79 | 7.44 | 3.371 | 1.418", "2.05 | 8.48 | (4.860) | 2.614"]}, "host_crystal": {"primitive_cell_Å": ["0.0000 0.0000 -2.9061", "3.8027 -6.5865 0.0000", "-7.6055 0.0000 0.0000"], "supercell_matrix": [[0, 2, 1], [0, 1, -1], [-4, -1, 0]], "nearest_image_Å": 13.2, "means_over_directions_in_r²SCAN": {"optical_permittivity": 4.02, "static_permittivity": 7.75, "mean_longitudinal_optical_phonon_meV": 130}, "masses_of_one_band_and_valley_in_HSE06": {"electron": {"density_of_states": 0.71, "harmonic_mean": 0.47}, "hole": {"density_of_states": 1.0, "harmonic_mean": 0.96}}}, "notes_on_the_results": {"notes_with_values_in_HSE06_unless_they_name_another_method": ["Re_Si(-4) is never the lowest charge (a negative U), by at least 0.14 eV: -3 and -5 are equal at 5.20 eV from the valence band's edge.", "This Re_Si(-5) lies 0.79 eV above the lowest that was found at that charge, and so is metastable. The level between the two charges' lowest states is at 5.07 eV from the valence band's edge.", "In HSE06, DD-r²SCAN, HISS and r²SCAN the charge correction of Re_Si(-4) is large or fits poorly, so the level is less sure.", "In HSE06, DD-r²SCAN, HISS and r²SCAN the charge correction of Re_Si(-5) is large or fits poorly, so the level is less sure.", "In HSE06 and r²SCAN the level lies outside the gap, so one of the two charges would give up its carrier to a band.", "In HISS an atom ended over 0.25 Å from its start, so the values are for another structure than HSE06's."]}, "run_times": ["HSE06 relaxation and search for lower electronic states in our DFT code, 4 runs (168 atoms): 25 to 33 s each on one H200.", "HSE06 in our DFT code: both charges' relaxations, the points of both curves, and the searches for lower electronic states (168 atoms): 179 s on one H200.", "HSE06 relaxation of the perfect supercell, and band edges in the primitive cell, in our DFT code (168 atoms): 27 s on one H200.", "HSE06 electron–phonon couplings with the band edges in our DFT code (168 atoms): 105 s on one H200.", "DD-r²SCAN in our DFT code: both charges' relaxations, the points of both curves, and the searches for lower electronic states (168 atoms): 299 s on one H200.", "DD-r²SCAN relaxation of the perfect supercell, and band edges in the primitive cell, in our DFT code (168 atoms): 17 s on one H200.", "HISS in our DFT code: both charges' relaxations, the points of both curves, and the searches for lower electronic states (168 atoms): 229 s on one H200.", "HISS relaxation of the perfect supercell, and band edges in the primitive cell, in our DFT code (168 atoms): 37 s on one H200.", "r²SCAN in our DFT code: both charges' relaxations, the points of both curves, and the searches for lower electronic states (168 atoms): 580 s on 32 vCPUs (AMD EPYC).", "r²SCAN relaxation of the perfect supercell, and band edges in the primitive cell, in our DFT code (168 atoms): 12 s on 32 vCPUs (AMD EPYC)."]}